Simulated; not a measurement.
{"formula": "Bi2V3(PO4)6", "space_group": "P1", "property": "Bader charges", "method": {"name": "r²SCAN+U (U = 1 eV on V), with Bader's analysis of the density", "program": "our DFT code", "known_error": "In our tests on over 100 crystals, our DFT code's and VASP's mean charges of an element differed by 0.01 e in the median, and by about 0.3 e at most, in perchlorates, where our DFT code's match a calculation with all the electrons."}, "notes": ["Sites are numbered by element in the order of the structure's list, and are given only where an element's atoms differ by 0.05 e or more.", "A Bader charge is not an oxidation state: in a salt it's usually smaller, and in an alloy it also counts how the atoms share the space.", "Our own script averages the atoms' charges, and gives any maximum of the density on a bond between two like atoms of a non-metal or metalloid to those atoms.", "The values leave out spin–orbit coupling.", "The remaining notes are on the crystal's structure and ground state.", "r²SCAN+U can choose the wrong magnetic order, or give one to a crystal that really has none.", "A U can give moments to a compound with one d electron that really has none, as it does the metal SrVO₃, and VO₂, whose ions really pair.", "With a U, an order of the d orbitals can distort a crystal far more than it really does."], "caution": "The crystal's structure or ground state is in some doubt; see the notes after the results.", "values": {"mean_charges_e": {"Bi": 2.12, "V": 2.32, "P": 3.89, "O": -1.44}, "charges_of_unlike_sites_e": {"O1": -1.27, "O2": -1.48, "O3": -1.42, "O4": -1.47, "O5": -1.45, "O6": -1.41, "O7": -1.47, "O8": -1.47, "O9": -1.41, "O10": -1.44, "O11": -1.47, "O12": -1.44, "O13": -1.37, "O14": -1.45, "O15": -1.42, "O16": -1.47, "O17": -1.42, "O18": -1.46, "O19": -1.45, "O20": -1.46, "O21": -1.47, "O22": -1.46, "O23": -1.47, "O24": -1.44}, "mean_basin_volumes_Å3": {"Bi": 19.6, "V": 6.9, "P": 2.8, "O": 15.2}}, "structure": {"cell": {"a": 8.288, "b": 8.337, "c": 8.832, "alpha": 117.53, "beta": 90.17, "gamma": 119.81}, "sites": [["Bi", "1a", 0, 0, 0], ["Bi", "1a", 0.4731, 0.9533, 0.4193], ["V", "1a", 0.1439, 0.3106, 0.4631], ["V", "1a", 0.6306, 0.2835, 0.9193], ["V", "1a", 0.8387, 0.6909, 0.5237], ["P", "1a", 0.0103, 0.7833, 0.2351], ["P", "1a", 0.2252, 0.8088, 0.7424], ["P", "1a", 0.4471, 0.4762, 0.2371], ["P", "1a", 0.5778, 0.5247, 0.7436], ["P", "1a", 0.7594, 0.2276, 0.234], ["P", "1a", 0.9309, 0.1726, 0.7437], ["O", "1a", 0.0109, 0.2067, 0.5874], ["O", "1a", 0.0901, 0.2878, 0.909], ["O", "1a", 0.0954, 0.8564, 0.6653], ["O", "1a", 0.0995, 0.006, 0.2482], ["O", "1a", 0.176, 0.7577, 0.2673], ["O", "1a", 0.1817, 0.5839, 0.6002], ["O", "1a", 0.1837, 0.833, 0.915], ["O", "1a", 0.2433, 0.3618, 0.2632], ["O", "1a", 0.3885, 0.4203, 0.6034], ["O", "1a", 0.4343, 0.9749, 0.757], ["O", "1a", 0.4508, 0.3195, 0.0591], ["O", "1a", 0.4974, 0.6876, 0.2518], ["O", "1a", 0.5299, 0.3421, 0.781], ["O", "1a", 0.5639, 0.0882, 0.256], ["O", "1a", 0.584, 0.5222, 0.3884], ["O", "1a", 0.6523, 0.7419, 0.9136], ["O", "1a", 0.7221, 0.2022, 0.0503], ["O", "1a", 0.7432, 0.5495, 0.6576], ["O", "1a", 0.7867, 0.2387, 0.757], ["O", "1a", 0.8095, 0.9256, 0.6712], ["O", "1a", 0.8573, 0.5931, 0.0552], ["O", "1a", 0.8727, 0.4682, 0.3742], ["O", "1a", 0.8941, 0.1539, 0.2507], ["O", "1a", 0.9139, 0.809, 0.3828]], "relaxed_in": "r²SCAN+U (U = 1 eV on V)", "starting_structure": "a calculated one from the Materials Project"}, "ground_state": {"method": "r²SCAN+U", "program": "our DFT code", "energy_above_hull_meV_per_atom": 74, "magnetic_order": "ferromagnetic", "kind_of_order_is_decided_in_this_method": false}, "notes_on_the_results": {"notes": ["The remaining notes are on the crystal's structure and ground state.", "The crystal's relaxation began in space group R3 with 35 atoms in the primitive cell, and didn't keep that symmetry.", "Started from a learned potential's guess instead, DFT relaxes the crystal into another form, with space group P1 and 13.08 Å³ per atom, which is 6 meV per atom lower, and which the energy above the hull doesn't count.", "The magnetic order is undecided, since an order that lay near or below parallel spins in rougher runs has no final run on this structure."]}, "run_times": {"this_property": ["Our DFT code, r²SCAN+U single point with Bader charges (70 atoms, 60 k-points, spin-polarised): 15 min on 16 vCPUs (Intel Xeon)."]}}